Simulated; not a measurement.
{"formula": "Ti9GaAl2", "space_group": "P4/mmm", "property": "magnetic ground state among collinear orders", "method": {"name": "r²SCAN", "program": "dft", "known_error": "On metals with no moment on V to Ni or in an f shell in our tests, it told rightly whether a magnet has a net moment or is an antiferromagnet in 4 of 7, gave moments to 7 of 18 that have no magnetic order, and made weak magnets' moments several times too large. Its competing phases and elements may have used any of our builds. Put on one zero, their energies agreed within 0.13 meV per atom in nine of ten, but about one magnetic run in fifty ended in another state."}, "notes": ["The moments are spins alone, and a site's is that within a sphere whose radius is about 0.4 of its atom's shortest bond.", "A label such as Ti2 counts that element's sites, in the structure's order."], "caution": "Some of these results are doubtful; see the notes after them.", "structure": {"cell": {"a": 4.039, "c": 12.081}, "sites": [["Ti", "1a", 0, 0, 0], ["Ti", "2e", 0, 0.5, 0.5], ["Ti", "2g", 0, 0, 0.3316], ["Ti", "4i", 0, 0.5, 0.1652], ["Ga", "1c", 0.5, 0.5, 0], ["Al", "2h", 0.5, 0.5, 0.3328]], "relaxed_in": "r²SCAN", "starting_structure": "a calculated one from the Alexandria database"}, "values": {"magnetic_order": "antiferromagnetic", "kind_of_order_is_decided_in_this_method": false, "net_moment_μB_per_formula_unit": 0.0, "list_of_orders": [{"order": "the ground state's order (spins opposed in all of the Ti2–Ti2 pairs at 2.85 Å, all of the Ti4–Ti4 pairs at 2.85 Å, all at 4.00 Å and none at 4.03 Å)", "energy_meV_per_magnetic_atom": -2.1}, {"order": "spins opposed in all of the Ti4–Ti4 pairs at 2.85 Å, all at 4.00 Å and none at 4.03 Å (0.4 μB on only 2/3 of the Ti)", "energy_meV_per_magnetic_atom": -1.9}, {"order": "spins opposed in all of the Ti2–Ti2 pairs at 2.85 Å, all of the Ti4–Ti4 pairs at 2.85 Å, none at 4.00 Å and none at 4.03 Å", "energy_meV_per_magnetic_atom": -1.1}, {"order": "no moments", "energy_meV_per_magnetic_atom": 0}]}, "ground_state": {"method": "r²SCAN", "program": "dft", "energy_above_hull_meV_per_atom": 24}, "notes_on_the_results": {"notes": ["By their coarse meshes of k-points, the list's energies can be several meV off.", "With no atom moved, an order that alternates from cell to cell lies 4.2 meV per magnetic atom lower than the order that the search found.", "The magnetic order is undecided, since the lowest states are too close to rank with confidence. The values are for one of them. Spins are opposed in all of the Ti2–Ti2 pairs at 2.86 Å and in all of the Ti4–Ti4 pairs at 2.86 Å. DFT often gives a metal weak moments that the real one lacks, so this one's may not be real.", "This is the lowest state found from 13 collinear starts. The list's distances and energies, per magnetic atom, are from rougher runs with fewer k-points, on the structure relaxed from parallel spins. With the two compared states relaxed and with the full k-points, this state lies 2.6 meV per magnetic atom below the state without moments. The atoms that count as magnetic here are 2/3 of the Ti."]}}